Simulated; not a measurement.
{"formula": "BaSn2S4", "space_group": "Pnma", "property": "surface energy and band edges", "of": {"face": "(1 0 0)", "termination": "Ba, with 2 S at 1.08 Å beneath it as cut"}, "method": {"name": "r²SCAN+rVV10 on a slab, with HSE06 for the band edges that are marked so", "program": "dft", "known_error": "In our tests on ten faces, ionisation energies were on average 0.4 eV off in HSE06 and 0.8 in r²SCAN, and up to 1.1 and 1.7 too low (MgO), and seven faces' affinities 0.3 and 0.4 eV off on average, and up to 0.9 and 1.2; the surface energy is untested."}, "notes": ["The cut breaks 10.2 Ba–S (3.18 to 3.20 Å) bonds per nm², for the two new faces together.", "The slab is bare and stoichiometric. A learned potential (PET-OMat) chose its cut and starting positions, from which r²SCAN+rVV10 relaxed it, with its middle held. A reconstruction may have been missed.", "The values leave out spin–orbit coupling.", "The remaining notes are on the crystal's structure and ground state.", "The gap in r²SCAN+rVV10 is typically 20 to 30% too narrow, by our tests."], "caution": "Some of these results are doubtful; see the notes after them.", "structure": {"cell": {"a": 14.942, "b": 8.839, "c": 6.649}, "sites": [["Ba", "4c", 0.2287, 0.25, 0.4689], ["Sn", "4a", 0, 0, 0], ["Sn", "4c", 0.419, 0.25, 0.9047], ["S", "4c", 0.0642, 0.25, 0.7548], ["S", "4c", 0.4219, 0.25, 0.2621], ["S", "8d", 0.1563, 0.5375, 0.2546]], "relaxed_in": "r²SCAN+rVV10", "starting_structure": "a calculated one from the Alexandria database", "slab": {"atoms": 56, "thickness_A": 29.9, "surface_cell": {"a": 6.65, "b": 8.84, "gamma": 90.0}}}, "values": {"surface_energy_J_per_m2": 0.51, "ionisation_energy_eV": 4.26, "electron_affinity_eV": 2.73, "ionisation_energy_hse06_eV": 4.51, "electron_affinity_hse06_eV": 2.47, "gap_at_face_eV": 1.52, "tensile_surface_stress_averaged_over_directions_N_per_m": -0.9, "outer_atoms_move_out_from_slab_middle_A": {"Ba": -1.23}}, "ground_state": {"method": "r²SCAN+rVV10", "program": "dft", "energy_above_hull_meV_per_atom": 102, "magnetic_order": "none"}, "notes_on_the_results": {"notes": ["Relaxing moves Ba atoms by up to 1.4 Å, so the values are of a face that has rearranged, and may no longer end as it was cut.", "The surface energy isn't converged with thickness: a thinner slab gives 0.56 J/m².", "Another cut of this face gives 0.47 J/m², as the mean of its two sides.", "Another cut of this face, which the learned potential puts about as low or lower, wasn't calculated to the end or failed a check."]}, "run_times": {"this_property": ["The learned potential PET-OMat, first guess at the structure, which DFT may not use (28 atoms): 15 s on 4 vCPUs (AMD EPYC).", "The learned potential PET-OMat, screening and relaxations of candidate slabs, 3 runs (at most 128 atoms): from 91 s (1 face) to 10 min (13 faces) on 16 vCPUs (Intel Xeon), summing to 14 min.", "r²SCAN+rVV10 relaxation in a fixed cell, 12 runs (cell with vacuum): from 23 s (56 atoms, 2 k-points, 6 steps) to 9.8 min (168 atoms, 4 k-points, 10 steps) on 16 vCPUs, summing to 41 min.", "r²SCAN+rVV10 single point, 23 runs: from 13 s (28 atoms, 24 k-points) to 9.3 min (112 atoms, 36 k-points, cell with vacuum) on 16 vCPUs, summing to 48 min.", "r²SCAN+rVV10 single point, 2 runs (28 atoms, 4 k-points, cell with vacuum): 2.1 to 2.7 min each on 4 vCPUs (Intel Xeon).", "r²SCAN+rVV10 single point with band energies, 7 runs: from 17 s (28 atoms, 18 k-points, bands at 1 k-point) to 21 min (168 atoms, 4 k-points, bands at 12 k-points, cell with vacuum) on 16 vCPUs, summing to 40 min.", "r²SCAN+rVV10 single point with band energies (28 atoms, 8 k-points, bands at 1 k-point): 37 s on 4 vCPUs (Intel Xeon).", "HSE06 single point with band energies (28 atoms, 8 k-points, bands at 2 k-points): 35 s on 32 vCPUs (Intel Xeon).", "HSE06 single point, 3 runs (cell with vacuum): from 56 s (28 atoms, 4 k-points) to 1.9 min (56 atoms, 2 k-points) on 16 vCPUs (Intel Xeon), summing to 3.8 min.", "Together these used 40 vCPU-hours.", "These runs were for 6 cuts of its faces together."]}}